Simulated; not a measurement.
{"material": "amorphous SiO₂/largely crystalline HfO₂ with an oxide layer of 75% Th and 25% B", "family": "dipole layers between amorphous silica and largely crystalline hafnia", "design": {"dopant": "B", "codopant": "Th", "share": 75}, "added_cations_1e14_per_cm2": {"B": 1.81, "Th": 5.44}, "method": "Learned potentials made this structure. NEP89 quenched the two films, and PET-MAD relaxed them, and then, with every mass set to 25 u, melted the middle of the stack at 5000 K, held it at 3200 K for 4.5 ps, cooled it to 1400 K in 9 ps and then to 100 K, and relaxed it. r²SCAN at 500 eV (PAW, Γ point, dipole correction) then relaxed it for up to 12 steps, towards 0.12 eV/Å. Atoms tagged 0 stayed where the potentials put them, and those tagged 2 moved as one body. The undoped stacks' and crystalline oxides' values were calculated beforehand in the DFT code, with the same PAW files. A threshold shift is the vacuum step of a blank, which is the same stack with a layer of HfO₂, less this stack's.", "check_against_measurements": "This method missed its check: for six elements, differences between mean shifts were 0.32 V off, where 0.25 was allowed and predicting no change gives 0.44. That supports a large change's direction, and not its size. The other quantities are unchecked. No measured shift was compared for B. No measured shift was compared for Th.", "limits": "There is no silicon channel, gate metal or fixed charge, and the layer was put at the interface by hand. The potentials have no explicit long-range electrostatics. PET-MAD's energies favour large dipoles more than r²SCAN's do, so it probably exaggerates differences between layers. The slab's free faces can set its gap. The melt's height is fixed by an assumed volume for each oxide, which the added thickness mostly repeats.", "note": "This is one small glass. Its step scatters from glass to glass by 0.6 to 1.2 V, depending on the layer, so only the mean of many is a prediction. A state's shares are as the DFT code divides it among the atoms, and another division would give other shares.", "zero_of_the_shifts": "The blank only adds HfO₂ to HfO₂, which should shift nothing, yet its vacuum step lies 0.26 ± 0.05 V from that of the stack with no layer, for an unknown cause. So the zero of these shifts is unsure by about that much, and those from the blank were mostly more negative than the measured ones.", "threshold_shift_of_all_cells_V": {"mean": -0.376, "standard_error": 0.064, "cells": 128, "mean_from_the_stack_with_no_layer": -0.111}, "r2SCAN": {"vacuum_step_hafnia_less_silica_eV": -1.726, "slab_gap_eV": 3.814, "highest_filled_state_shares": {"O": 0.94, "Si": 0.0, "Hf": 0.03, "Th": 0.02, "B": 0.0}, "lowest_empty_state_shares": {"O": 0.41, "Si": 0.0, "Hf": 0.59, "Th": 0.01, "B": 0.0}, "threshold_shift_V": -0.201, "largest_force_left_eV_per_angstrom": 0.378, "dopants": {"B": {"effective_coordination_number": 2.97, "oxygen_bond_angstrom": 1.361, "share_of_its_oxygens_on_Si": 0.67, "share_of_its_oxygens_on_Hf": 0.0}, "Th": {"effective_coordination_number": 5.82, "oxygen_bond_angstrom": 2.347, "share_of_its_oxygens_on_Si": 0.21, "share_of_its_oxygens_on_Hf": 0.71}}, "Si_O_Si_bridges": 42, "oxygens_on_one_Si": 12, "O_O_bonds": 0}, "structure_from_the_learned_potentials": {"cell_angstrom": [10.5, 10.5, 29.0], "elements": "O O O O Si O O Si Si Si O O Si O O O O Si Si O O O O O Si Si O Si O O O O O Si Si Si O Si Si Si Si O O O O O O Si O O O O O O O O O O Si Si Si O O Si O O Si O O O Si O O O O O Hf O O Hf O O O O Hf O O O O O O O Hf O Hf O Hf O O Hf O O Hf Hf Hf Hf O Hf Hf O O Hf O O Hf O O O O O O Hf Hf O Hf O O O O O Hf Hf Hf O O Hf O Hf O O Hf O O O O O Th O O Th O O O Th B O O O O O Th O O Th B Th O", "tags": "10110100000110001001000101100101011111111000110110010101111011101001000121111222212212211111221112221112111221121212212121112112121222221221122211111111111111111111111", "positions_angstrom": [[2.884, 7.314, 9.527], [8.428, 9.501, 7.203], [1.247, 2.436, 9.424], [1.467, 4.192, 12.631], [6.46, 1.243, 5.727], [6.673, 9.582, 11.802], [7.334, 5.438, 5.444], [0.918, 10.482, 6.241], [5.293, 10.36, 7.972], [8.407, 6.592, 5.902], [3.147, 2.494, 5.81], [3.336, 6.137, 11.89], [6.093, 9.009, 10.436], [2.041, 4.934, 5.78], [6.105, 4.55, 7.694], [6.341, 0.931, 7.319], [5.29, 10.184, 9.594], [0.314, 2.493, 8.054], [7.405, 8.448, 7.899], [1.363, 10.431, 9.935], [0.814, 1.424, 6.963], [8.409, 8.034, 5.072], [5.873, 8.886, 7.51], [4.709, 5.402, 9.739], [0.693, 5.272, 6.648], [5.085, 1.221, 13.44], [5.461, 1.961, 12.08], [3.574, 0.929, 5.855], [9.287, 2.164, 8.447], [5.394, 2.951, 9.706], [3.861, 0.274, 7.331], [2.136, 2.273, 14.441], [2.281, 0.068, 5.343], [0.368, 9.539, 9.004], [4.028, 6.651, 10.465], [1.724, 5.631, 12.028], [2.013, 5.875, 18.083], [1.345, 6.804, 9.34], [8.913, 1.233, 9.736], [7.489, 4.52, 13.2], [2.247, 0.929, 13.557], [7.872, 6.982, 7.394], [10.147, 10.115, 5.292], [5.003, 0.852, 5.057], [4.867, 1.957, 14.867], [0.313, 8.028, 9.544], [0.218, 3.897, 7.312], [6.405, 2.587, 10.945], [1.566, 1.318, 12.137], [9.927, 5.966, 5.877], [1.153, 6.205, 7.875], [6.657, 5.924, 13.079], [7.592, 0.254, 5.066], [5.087, 7.8, 10.885], [3.555, 4.084, 7.82], [7.42, 1.495, 10.264], [4.289, 9.22, 15.304], [7.202, 3.74, 11.748], [0.975, 1.35, 10.65], [6.264, 4.364, 6.062], [2.674, 9.138, 15.419], [9.412, 10.234, 9.311], [1.106, 5.729, 10.525], [4.898, 4.13, 8.734], [9.894, 1.587, 10.977], [6.743, 2.852, 5.612], [3.355, 4.049, 6.195], [1.018, 6.74, 12.984], [0.94, 9.397, 7.445], [4.732, 4.597, 5.506], [8.635, 9.6, 5.594], [7.317, 8.45, 9.521], [4.579, 9.552, 22.128], [9.101, 4.485, 13.412], [4.353, 1.67, 17.506], [10.141, 5.86, 19.246], [0.234, 3.575, 14.14], [7.348, 0.806, 23.888], [2.05, 9.55, 21.922], [0.808, 2.552, 23.51], [7.347, 7.808, 23.899], [5.17, 9.492, 18.526], [7.347, 4.301, 23.894], [4.904, 4.306, 23.936], [7.616, 2.635, 19.737], [4.904, 7.8, 23.939], [4.583, 2.554, 22.123], [8.559, 4.269, 20.413], [9.846, 2.584, 18.88], [2.257, 2.806, 18.413], [3.381, 7.449, 20.18], [9.667, 8.136, 17.428], [6.053, 2.553, 23.516], [9.826, 9.552, 22.131], [6.991, 4.458, 16.484], [0.813, 0.274, 19.605], [8.106, 6.131, 19.839], [4.906, 0.805, 23.939], [7.299, 6.061, 21.938], [6.051, 9.552, 23.52], [1.136, 4.558, 15.592], [5.956, 1.327, 19.767], [9.23, 2.113, 16.894], [0.802, 6.053, 23.512], [4.364, 2.666, 19.274], [1.093, 2.172, 19.81], [8.762, 7.956, 20.347], [3.464, 7.802, 22.407], [6.047, 6.053, 23.52], [6.364, 6.301, 15.86], [7.866, 0.885, 16.022], [8.712, 7.804, 22.421], [3.722, 0.434, 13.119], [7.297, 9.554, 21.934], [6.445, 7.654, 17.517], [4.582, 6.055, 22.12], [10.16, 4.306, 23.941], [4.598, 7.006, 17.628], [2.101, 7.806, 23.886], [7.669, 9.379, 18.447], [9.828, 6.056, 22.126], [1.484, 6.383, 19.864], [6.608, 9.955, 19.953], [3.305, 1.07, 20.237], [3.468, 4.304, 22.404], [9.924, 0.231, 17.408], [8.408, 0.648, 20.245], [2.054, 2.555, 21.922], [4.804, 4.309, 17.626], [2.101, 4.3, 23.879], [4.631, 5.806, 19.212], [3.469, 0.803, 22.405], [8.715, 4.305, 22.419], [10.161, 0.804, 23.939], [9.83, 2.556, 22.127], [0.806, 9.55, 23.512], [0.917, 8.242, 19.5], [8.718, 0.804, 22.416], [2.101, 0.801, 23.876], [3.361, 4.43, 20.237], [9.747, 9.441, 19.018], [2.051, 6.059, 21.926], [10.158, 7.801, 23.943], [7.303, 2.558, 21.933], [0.076, 7.502, 15.028], [2.215, 9.306, 16.948], [4.977, 6.79, 14.213], [5.955, 4.004, 19.8], [7.776, 5.99, 17.845], [5.784, 0.317, 16.381], [2.422, 7.658, 14.674], [7.341, 2.759, 17.712], [10.102, 1.944, 15.1], [3.243, 3.449, 16.126], [7.181, 9.943, 13.02], [1.716, 10.158, 14.479], [4.008, 5.051, 14.806], [7.014, 8.842, 15.964], [6.248, 7.036, 19.61], [8.384, 9.627, 13.474], [10.413, 6.01, 16.98], [6.289, 0.177, 13.826], [6.897, 3.859, 14.602], [2.829, 9.52, 19.099], [1.137, 7.287, 14.214], [9.247, 9.533, 15.552], [9.034, 4.203, 16.366]]}, "structure_after_r2SCAN": {"cell_angstrom": [10.5, 10.5, 29.0], "elements": "O O O O Si O O Si Si Si O O Si O O O O Si Si O O O O O Si Si O Si O O O O O Si Si Si O Si Si Si Si O O O O O O Si O O O O O O O O O O Si Si Si O O Si O O Si O O O Si O O O O O Hf O O Hf O O O O Hf O O O O O O O Hf O Hf O Hf O O Hf O O Hf Hf Hf Hf O Hf Hf O O Hf O O Hf O O O O O O Hf Hf O Hf O O O O O Hf Hf Hf O O Hf O Hf O O Hf O O O O O Th O O Th O O O Th B O O O O O Th O O Th B Th O", "tags": "10110100000110001001000101100101011111111000110110010101111011101001000121111222212212211111221112221112111221121212212121112112121222221221122211111111111111111111111", "positions_angstrom": [[2.925, 7.275, 9.473], [8.428, 9.501, 7.203], [1.286, 2.456, 9.382], [1.618, 4.098, 12.519], [6.46, 1.243, 5.727], [6.573, 9.48, 11.847], [7.334, 5.438, 5.444], [0.918, 10.482, 6.241], [5.293, 10.36, 7.972], [8.407, 6.592, 5.902], [3.147, 2.494, 5.81], [3.397, 6.057, 11.804], [6.084, 8.996, 10.412], [2.041, 4.934, 5.78], [6.105, 4.55, 7.694], [6.341, 0.931, 7.319], [5.287, 10.185, 9.592], [0.314, 2.493, 8.054], [7.405, 8.448, 7.899], [1.424, 10.434, 9.901], [0.814, 1.424, 6.963], [8.409, 8.034, 5.072], [5.873, 8.886, 7.51], [4.78, 5.377, 9.739], [0.693, 5.272, 6.648], [5.32, 1.456, 13.33], [5.599, 2.31, 12.03], [3.574, 0.929, 5.855], [9.287, 2.164, 8.447], [5.432, 2.879, 9.579], [3.861, 0.274, 7.331], [2.346, 2.274, 14.382], [2.281, 0.068, 5.343], [0.411, 9.526, 9.01], [4.059, 6.621, 10.427], [1.826, 5.548, 11.935], [2.451, 5.809, 17.563], [1.377, 6.785, 9.332], [8.964, 1.208, 9.734], [7.75, 4.579, 12.792], [2.474, 1.007, 13.407], [7.872, 6.982, 7.394], [10.147, 10.115, 5.292], [5.003, 0.852, 5.057], [5.125, 2.104, 14.794], [0.372, 8.024, 9.57], [0.218, 3.897, 7.312], [6.52, 2.656, 10.777], [1.725, 1.382, 12.034], [9.927, 5.966, 5.877], [1.153, 6.205, 7.875], [6.96, 6.003, 12.755], [7.592, 0.254, 5.066], [5.101, 7.777, 10.823], [3.555, 4.084, 7.82], [7.458, 1.412, 10.262], [4.574, 9.326, 14.945], [7.442, 3.852, 11.323], [1.051, 1.363, 10.593], [6.264, 4.364, 6.062], [2.973, 9.164, 15.095], [9.459, 10.217, 9.301], [1.143, 5.668, 10.467], [4.898, 4.13, 8.734], [9.972, 1.567, 10.956], [6.743, 2.852, 5.612], [3.355, 4.049, 6.195], [1.15, 6.675, 12.89], [0.94, 9.397, 7.445], [4.732, 4.597, 5.506], [8.635, 9.6, 5.594], [7.342, 8.48, 9.519], [4.916, 9.585, 21.768], [9.359, 4.502, 13.009], [4.586, 1.688, 17.278], [10.642, 5.771, 18.97], [0.311, 3.513, 13.964], [7.685, 0.839, 23.528], [2.387, 9.583, 21.562], [1.145, 2.585, 23.15], [7.685, 7.841, 23.54], [5.332, 9.641, 18.367], [7.684, 4.334, 23.534], [5.242, 4.339, 23.577], [7.934, 2.643, 19.37], [5.241, 7.833, 23.579], [4.92, 2.587, 21.763], [8.951, 4.223, 20.076], [10.132, 2.531, 18.49], [2.517, 2.888, 18.197], [3.78, 7.481, 19.748], [9.504, 7.954, 17.07], [6.39, 2.586, 23.157], [10.163, 9.585, 21.771], [7.306, 4.309, 16.018], [1.054, 0.266, 19.27], [8.593, 6.086, 19.527], [5.243, 0.838, 23.579], [7.636, 6.094, 21.579], [6.388, 9.585, 23.16], [1.38, 4.602, 15.287], [6.264, 1.384, 19.467], [9.502, 1.983, 16.557], [1.14, 6.086, 23.153], [4.658, 2.694, 18.976], [1.336, 2.169, 19.514], [9.147, 7.984, 19.979], [3.802, 7.835, 22.048], [6.384, 6.086, 23.16], [7.324, 6.224, 15.431], [8.113, 0.757, 15.794], [9.049, 7.837, 22.061], [3.978, 0.638, 12.967], [7.634, 9.587, 21.575], [7.323, 7.532, 17.081], [4.919, 6.088, 21.76], [10.497, 4.339, 23.581], [5.396, 6.998, 17.035], [2.438, 7.839, 23.526], [7.885, 9.496, 18.06], [10.165, 6.089, 21.767], [2.042, 6.296, 19.393], [6.87, 9.987, 19.627], [3.58, 1.119, 19.936], [3.805, 4.337, 22.045], [10.279, 0.079, 16.989], [8.724, 0.663, 19.895], [2.392, 2.588, 21.562], [5.237, 4.319, 17.262], [2.438, 4.332, 23.519], [5.171, 5.842, 18.719], [3.807, 0.836, 22.045], [9.053, 4.338, 22.06], [10.498, 0.837, 23.58], [10.167, 2.589, 21.767], [1.143, 9.583, 23.152], [1.242, 8.157, 18.903], [9.055, 0.837, 22.057], [2.438, 0.834, 23.516], [3.723, 4.607, 19.831], [10.039, 9.392, 18.635], [2.389, 6.092, 21.566], [10.496, 7.834, 23.584], [7.64, 2.591, 21.573], [0.457, 7.592, 14.921], [2.578, 9.352, 16.628], [5.551, 6.973, 14.181], [6.297, 4.051, 19.462], [8.279, 5.629, 17.601], [5.993, 0.263, 16.208], [2.753, 7.675, 14.385], [7.66, 2.7, 17.355], [10.303, 1.711, 14.715], [3.494, 3.643, 15.87], [7.32, 10.096, 12.809], [1.968, 10.134, 14.176], [4.544, 5.212, 14.713], [7.211, 8.789, 15.476], [6.772, 7.032, 19.17], [8.59, 9.818, 13.077], [10.683, 5.94, 16.672], [6.578, 0.453, 13.612], [7.176, 3.781, 14.131], [3.1, 9.591, 18.795], [1.456, 7.289, 14.04], [9.524, 9.573, 15.078], [9.406, 3.987, 15.814]]}, "run_times": ["melt and quench of 2 cells with the learned potential PET-MAD, 64 runs (167 atoms): 2,367 to 5,486 s each on 4 vCPUs (AMD EPYC, Intel Xeon).", "r²SCAN relaxation, 128 runs (167 atoms): 151 to 1,305 s each on 16 vCPUs (AMD EPYC, Intel Xeon).", "HSE06 single point, 4 runs (167 atoms): 779 to 1,494 s each on 16 vCPUs (AMD EPYC, Intel Xeon)."]}